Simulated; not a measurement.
{"formula": "MnThBr6", "space_group": "P-31m", "property": "effective masses", "method": {"name": "r²SCAN+U+rVV10 without spin–orbit coupling or phonons, as the bare bands' conductivity masses, averaged over each edge's carriers at 300 K", "program": "The DFT code and BoltzTraP2 26.3.1"}, "notes": ["A carrier's mass is the harmonic mean over directions.", "The distance to the next band is the least at one k-point, among the states within 0.1 eV of the edge.", "The masses are averaged over magnetic domains.", "The moments are held in their order, which a real crystal may have lost at 300 K. Another order, even of nearly the same energy, can halve or double a heavy mass.", "These masses can depend strongly on the U, and with the same U two codes differed by a quarter in one of our tests. Real carriers in such a crystal may hop as small polarons, which are left out.", "In reality an actinide's 5f bands are much changed by spin–orbit coupling and by correlation, which are left out, so the figures for any edge that is made of them are only a rough guide.", "The remaining notes are on the crystal's structure and ground state.", "In our tests on five chlorides and bromides, the gap in r²SCAN with a U was up to 1.5 eV too narrow.", "r²SCAN+U+rVV10 can choose the wrong magnetic order, or give one to a crystal that really has none."], "caution": "Some of these results are doubtful; see the notes after them.", "values": {"electron_mass_mₑ": 7.5, "electron_masses_by_direction_mₑ": {"in the ab plane": 11, "along c": 4.5}, "electron_density_of_states_mass_mₑ": 7.2, "effective_density_of_conduction_states_at_300_K_per_cm3": 4.8e+20, "distance_to_the_next_conduction_band_of_its_spin_eV": 0.53, "hole_mass_mₑ": 6.0, "hole_masses_by_direction_mₑ": {"in the ab plane": 5.3, "along c": 7.9}, "hole_density_of_states_mass_mₑ": 9.0, "effective_density_of_valence_states_at_300_K_per_cm3": 6.8e+20, "distance_to_the_next_valence_band_of_its_spin_eV": 0.0}, "structure": {"cell": {"a": 6.706, "c": 6.976}, "sites": [["Mn", "1a", 0, 0, 0], ["Th", "1b", 0, 0, 0.5], ["Br", "6k", 0.3228, 0, 0.2347]], "relaxed_in": "r²SCAN+U+rVV10 (U = 1.7 eV on Mn)", "starting_structure": "a calculated one from the Alexandria database"}, "ground_state": {"method": "r²SCAN+U+rVV10", "program": "dft", "energy_above_hull_meV_per_atom": 91, "magnetic_order": "antiferromagnetic"}, "notes_on_the_results": {"notes": ["The magnetic cell is twice as large as the crystal's primitive cell. That folds the bands, so the next band can be the same one, brought from another wavevector.", "The remaining notes are on the crystal's structure and ground state.", "The crystal's relaxation began in space group C2/m with 8 atoms in the primitive cell, and ended within 0.03 Å of the higher symmetry of space group P-31m."], "on_the_method": {"known_error": "We have no test on magnets or on bands as narrow as its electrons' and holes', whose masses depend strongly on the functional and the U, and whose real carriers often hop as small polarons."}}, "run_times": {"this_property": ["r²SCAN+U+rVV10 single point with band energies, 6 runs (16 atoms, 80 k-points, spin-polarised): from 9 s (bands at 1 k-point) to 1.8 min (bands at 320 k-points) on 16 vCPUs, summing to 5.7 min.", "BoltzTraP2, band interpolation and Boltzmann transport (16 atoms, 12 bands, 315 irreducible k-points): 4 s on 4 vCPUs (AMD EPYC).", "Together these used 92 vCPU-minutes."]}}